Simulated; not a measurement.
{"formula": "NiRh5Ir6", "space_group": "Immm", "property": "relaxed structure and formation energy", "method": {"name": "r²SCAN", "program": "our DFT code", "known_error": "On magnetic metals in our tests, it missed measured formation enthalpies by 0.08 eV per atom and volumes by 2% on average. Its competing phases and elements may have used any of our builds. Put on one zero, their energies agreed within 0.13 meV per atom in nine of ten, but about one magnetic run in fifty ended in another state."}, "notes": ["A learned potential took the relaxation's first steps, and DFT finished it. No distortion of lower symmetry was looked for, except any that an order of spins or orbitals brings, so the crystal may be unstable against one.", "The values with spin–orbit coupling rest on a further run, with no atom moved and the spins started along c. All the others leave it out. In our tests on six compounds, our DFT code and VASP differed by 0.01 eV per atom on average in the coupling's effect on the formation energy.", "The hull is built from a list of measured and predicted phases of these elements, in the same method. Most of those were relaxed by a learned potential and then loosely by DFT, which in a few left the potential's cell as it was.", "In our tests the cohesive energies of 22 transition metals missed by 0.4 eV per atom on average, and a compound carries its elements' errors in proportion.", "The states at the Fermi level are averaged over about 0.1 eV.", "A label such as Rh1 counts that element's sites, in the structure's order.", "The formation energy is relative to ferromagnetic fcc Ni, fcc Rh and fcc Ir.", "Our list of phases has no other structure of this formula, so none was compared.", "r²SCAN can give a metal moments that are too large, or that the real one lacks, and can choose the wrong order."], "values": {"formation_energy_eV_per_atom": 0.01, "energy_above_hull_meV_per_atom": 36, "cohesive_energy_eV_per_atom": 6.21, "band_gap_eV": 0.0, "states_at_fermi_level_per_eV_per_atom": 1.13, "unenhanced_sommerfeld_coefficient_mJ_per_K2_per_mol_of_atoms": 2.67, "density_g_per_cm3": 17.38, "volume_Å3_per_atom": 13.74, "magnetic_order": "ferromagnetic", "kind_of_order_is_decided_in_this_method": true, "net_moment_μB_per_formula_unit": 1.69, "formation_energy_with_spin_orbit_eV_per_atom": -0.003, "band_gap_with_spin_orbit_eV": 0.0, "states_at_fermi_level_with_spin_orbit_per_eV_per_atom": 1.14, "dimensions_of_bonding": 3, "is_polar": false, "nearest_neighbours_Å": {"Ni–Ir": 2.67, "Rh–Ir": 2.67, "Rh–Rh": 2.68}, "neighbours": {"Ni": "8 Ir at 2.67 Å and 4 Rh at 2.69 Å [cuboctahedron]", "Rh1": "8 Ir (4 at 2.69 and 4 at 2.70 Å) and 4 Rh at 2.70 Å [cuboctahedron]", "Rh2": "4 Rh (2 at 2.68 and 2 at 2.70 Å) and 8 Ir (2 at 2.68, 4 at 2.70 and 2 at 2.71 Å) [cuboctahedron]", "Rh3": "8 Ir (2 at 2.67, 4 at 2.68 and 2 at 2.71 Å), 2 Rh at 2.68 Å and 2 Ni at 2.69 Å [cuboctahedron]", "Ir1": "2 Ni at 2.67 Å, 6 Rh (2 at 2.67, 2 at 2.70 and 2 at 2.71 Å) and 4 Ir at 2.68 Å [cuboctahedron]", "Ir2": "1 Ni at 2.67 Å, 7 Rh at 2.68 to 2.71 Å and 4 Ir (2 at 2.68 and 2 at 2.71 Å) [cuboctahedron]"}, "shortest_distances_of_other_pairs_Å": {"Ni–Ni": 3.8}, "lowest_mixture_of_other_formulas": [{"formula": "Rh4Ir5", "space_group": "I4/mmm", "share_of_atoms": 0.625, "formation_energy_eV_per_atom": -0.028, "structure_is_from": "OQMD"}, {"formula": "Rh2Ir", "space_group": "Immm", "share_of_atoms": 0.208, "formation_energy_eV_per_atom": -0.025, "structure_is_from": "Alexandria"}, {"formula": "NiIr", "space_group": "I4_1/amd", "share_of_atoms": 0.167, "formation_energy_eV_per_atom": -0.021, "structure_is_from": "Alexandria"}], "energy_above_that_mixture_meV_per_atom": 36}, "structure": {"cell": {"a": 3.802, "b": 7.602, "c": 11.414}, "sites": [["Ni", "2a", 0, 0, 0], ["Rh", "2d", 0.5, 0, 0.5], ["Rh", "4i", 0, 0, 0.3323], ["Rh", "4j", 0.5, 0, 0.1666], ["Ir", "4h", 0, 0.2526, 0.5], ["Ir", "8l", 0, 0.2484, 0.1655]], "relaxed_in": "r²SCAN", "before_relaxation": {"source": "a calculated one from the Alexandria database", "space_group": "Immm", "cell": {"a": 3.837, "b": 7.688, "c": 11.518}, "sites": [["Ni", "2a", 0, 0, 0], ["Rh", "2d", 0.5, 0, 0.5], ["Rh", "4i", 0, 0, 0.3318], ["Rh", "4j", 0.5, 0, 0.1665], ["Ir", "4h", 0, 0.2524, 0.5], ["Ir", "8l", 0, 0.2484, 0.1654]]}}, "run_times": {"relaxation_and_ground_state": ["The learned potential PET-OMat, first guess at the structure, which DFT may not use (12 atoms): 7 s on 4 vCPUs (Intel Xeon).", "Our DFT code, r²SCAN single point, 3 runs (12 atoms): from 15 s (189 k-points, light settings) to 31 s (189 k-points, spin-polarised, light settings) on 4 vCPUs (Intel Xeon), summing to 66 s.", "Our DFT code, r²SCAN single point, 9 runs (spin-polarised): from 7 s (12 atoms, 320 k-points, light settings) to 1.7 min (48 atoms, 96 k-points, light settings) on 16 vCPUs, summing to 5.3 min.", "Our DFT code, r²SCAN relaxation, 3 runs (spin-polarised): from 15 s (12 atoms, 288 k-points, 5 steps) to 82 s (24 atoms, 270 k-points, 4 steps) on 16 vCPUs, summing to 2.0 min.", "Our DFT code, r²SCAN single point with band energies (12 atoms, 540 k-points, bands at 192 k-points, spin-polarised): 42 s on 16 vCPUs (Intel Xeon).", "Our DFT code, r²SCAN single point with density of states (12 atoms, 135 k-points, 1,080-point k-mesh for the density of states, spin-polarised): 30 s on 16 vCPUs (Intel Xeon).", "Our DFT code, r²SCAN+SOC single point with density of states (12 atoms, 135 k-points, 1,080-point k-mesh for the density of states): 1.7 min on 16 vCPUs (Intel Xeon).", "Together these used 2.8 vCPU-hours."]}}